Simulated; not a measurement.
{"material": "amorphous Ge₀.₉In₀.₁O₁.₉₅ on InGaP₂", "family": "amorphous insulators on silicon, germanium and other cubic channels", "design": {"channel": "InGaP2", "host": "Ge", "guest": "In", "share": 0.1, "nitrogen": 0}, "what": "one cell of amorphous Ge₀.₉In₀.₁O₁.₉₅", "formula": "In4Ge35O76", "method": "Quenched from the melt with the learned potential PET-MAD, which also gave the vibrations, and relaxed with its cell in r²SCAN (our DFT code). The gap with vibrations is from one snapshot, so its difference from the gap at rest is noisy. A gap is at Γ. It passes over one filled level for every 20 anions, and up to as many empty ones that are spread over fewer than ten atoms. The optical permittivity is from r²SCAN in VASP.", "check_against_measurements": {"summary": "This method failed its check, against internal photoemission from one group on 12 channels and photoemission from seven groups on silicon. Between channels, a change in the insulator's conduction edge over the channel's valence edge was 0.68 eV off (root mean square), where 0.5 was allowed and predicting no change gives 0.70. A change of insulator was 0.69 eV off for electrons, against 0.64, and 0.87 for holes, against 0.92. Without silica, both were about twice as far off as predicting no change. Against internal photoemission, the conduction edges of insulators other than silica lay 0.5 eV too low on silicon, on average, and 0.5 eV too high on germanium. Barriers for holes were 0.7 eV too high on average, and Al₂O₃'s and HfO₂'s on silicon 0.9 to 2.3 eV too high. Nine of the alloy channels weren't compared, SiGe among them. The channel's gap, which the barrier for electrons subtracts, is unchecked, as are the density, the permittivity and the bonds.", "properties": {}}, "caveats": ["By our own rule, a cell is partly crystallised if its cations' strongest Bragg peak is over half a perfect crystal's. Glassy ones have 0.15 to 0.4 of it, and some lie between.", "The hybrid's gaps of these glasses can miss those of real films by about 2 eV either way. Silica's is 9.9 eV against a measured 8.9 (Afanas'ev and Stesmans, 2000)."], "quench_ps": 15.3, "partly_crystallised": false, "density_g_cm3": 3.778, "optical_permittivity_zz": 2.616, "gap_ev": {"r2scan": 3.135, "hse06": 4.297, "dielectric_dependent_pbe0": 6.423, "dielectric_dependent_pbe0_with_vibrations": 6.203}, "cations": {"Ge": {"anions_around": 4.0, "median_bond_angstrom": 1.748}, "In": {"anions_around": 4.25, "median_bond_angstrom": 2.046}}, "largest_force_left_ev_angstrom": 0.047, "structure_from_learned_potential": {"lattice_angstrom": [[12.311, 0.0, 0.0], [0.0, 12.311, 0.0], [0.0, 0.0, 12.311]], "sites_fractional": [["O", 0.8935, 0.2814, 0.8734], ["Ge", 0.5217, 0.0591, 0.9642], ["O", 0.5452, 0.5335, 0.4022], ["O", 0.0284, 0.9833, 0.1098], ["Ge", 0.799, 0.2436, 0.7772], ["O", 0.8896, 0.5373, 0.2272], ["In", 0.7141, 0.2174, 0.3251], ["O", 0.9125, 0.3885, 0.0647], ["Ge", 0.3757, 0.8171, 0.5412], ["O", 0.6048, 0.1306, 0.4691], ["O", 0.4848, 0.9095, 0.561], ["Ge", 0.5986, 0.3882, 0.1124], ["O", 0.502, 0.4733, 0.1764], ["Ge", 0.6699, 0.9377, 0.3066], ["O", 0.48, 0.1613, 0.8705], ["O", 0.6081, 0.0913, 0.0714], ["Ge", 0.9061, 0.9326, 0.7825], ["Ge", 0.5035, 0.0171, 0.4677], ["O", 0.8412, 0.1887, 0.4183], ["In", 0.7538, 0.5733, 0.9289], ["O", 0.647, 0.6377, 0.2233], ["O", 0.2917, 0.7907, 0.6544], ["O", 0.6611, 0.6388, 0.8064], ["O", 0.7146, 0.1503, 0.843], ["O", 0.6755, 0.4507, 0.0129], ["Ge", 0.8974, 0.2401, 0.5356], ["O", 0.3997, 0.0136, 0.0185], ["O", 0.0602, 0.366, 0.2347], ["Ge", 0.2876, 0.1268, 0.5671], ["O", 0.6742, 0.3366, 0.5146], ["O", 0.3938, 0.1052, 0.4741], ["Ge", 0.7585, 0.4128, 0.6053], ["O", 0.1994, 0.4999, 0.358], ["O", 0.3322, 0.4493, 0.9552], ["O", 0.7325, 0.3636, 0.737], ["O", 0.2348, 0.0832, 0.1637], ["O", 0.0794, 0.5531, 0.095], ["Ge", 0.9101, 0.2586, 0.0124], ["In", 0.2345, 0.548, 0.0459], ["O", 0.3013, 0.6954, 0.0444], ["O", 0.3167, 0.8862, 0.4322], ["Ge", 0.0643, 0.0954, 0.4459], ["Ge", 0.0464, 0.0514, 0.982], ["O", 0.0034, 0.6237, 0.4047], ["Ge", 0.2524, 0.8393, 0.3154], ["Ge", 0.2805, 0.0897, 0.0294], ["O", 0.757, 0.5512, 0.6067], ["O", 0.094, 0.7006, 0.7599], ["O", 0.8833, 0.7967, 0.8083], ["O", 0.5178, 0.7662, 0.0706], ["O", 0.2624, 0.2963, 0.3541], ["Ge", 0.7452, 0.0612, 0.098], ["O", 0.7276, 0.8956, 0.4271], ["O", 0.2046, 0.7085, 0.3252], ["Ge", 0.9822, 0.7039, 0.8564], ["Ge", 0.1945, 0.3886, 0.2717], ["O", 0.1782, 0.6146, 0.5525], ["O", 0.4172, 0.6627, 0.2529], ["O", 0.0345, 0.212, 0.5204], ["O", 0.7784, 0.9632, 0.7273], ["Ge", 0.6524, 0.6272, 0.6693], ["Ge", 0.1609, 0.7284, 0.6378], ["O", 0.8089, 0.9539, 0.0395], ["Ge", 0.5277, 0.5758, 0.2689], ["Ge", 0.4665, 0.1432, 0.7317], ["O", 0.6591, 0.7428, 0.5838], ["O", 0.5944, 0.9629, 0.8865], ["O", 0.3506, 0.4744, 0.5204], ["O", 0.4181, 0.6948, 0.4871], ["O", 0.6697, 0.3266, 0.2182], ["O", 0.3343, 0.8587, 0.2009], ["O", 0.2743, 0.2678, 0.5714], ["O", 0.9501, 0.0226, 0.884], ["Ge", 0.9895, 0.4647, 0.1557], ["Ge", 0.3594, 0.3429, 0.0418], ["O", 0.1368, 0.9195, 0.3018], ["O", 0.7537, 0.7124, 0.0371], ["O", 0.1796, 0.0515, 0.5191], ["O", 0.92, 0.7734, 0.2365], ["O", 0.8866, 0.3803, 0.5551], ["Ge", 0.3919, 0.7442, 0.1371], ["O", 0.8478, 0.1814, 0.6581], ["Ge", 0.9026, 0.6548, 0.3087], ["Ge", 0.1158, 0.0284, 0.2163], ["O", 0.4978, 0.2617, 0.6571], ["Ge", 0.3358, 0.3439, 0.4678], ["O", 0.1815, 0.0325, 0.9435], ["Ge", 0.6459, 0.7396, 0.1252], ["O", 0.532, 0.5553, 0.6351], ["O", 0.102, 0.814, 0.5393], ["O", 0.969, 0.9905, 0.4584], ["O", 0.7306, 0.0585, 0.2487], ["Ge", 0.9856, 0.8911, 0.5566], ["O", 0.5346, 0.9685, 0.3378], ["O", 0.2902, 0.2269, 0.9995], ["Ge", 0.6694, 0.0273, 0.7839], ["O", 0.4705, 0.3103, 0.4324], ["O", 0.2762, 0.4056, 0.1537], ["O", 0.4939, 0.3, 0.061], ["O", 0.913, 0.5825, 0.8758], ["In", 0.8986, 0.8159, 0.0791], ["O", 0.8124, 0.1861, 0.0864], ["O", 0.0032, 0.9545, 0.6826], ["Ge", 0.5575, 0.2561, 0.5287], ["O", 0.0337, 0.1882, 0.0211], ["O", 0.6844, 0.8584, 0.1935], ["Ge", 0.763, 0.7707, 0.4904], ["O", 0.0203, 0.7694, 0.9764], ["O", 0.0679, 0.1268, 0.3072], ["O", 0.3386, 0.091, 0.6961], ["Ge", 0.461, 0.5633, 0.5134], ["O", 0.5734, 0.06, 0.684], ["O", 0.7876, 0.6701, 0.3943], ["Ge", 0.1432, 0.6172, 0.4139], ["O", 0.8786, 0.8005, 0.5654]]}, "structure_after_r2scan": {"lattice_angstrom": [[12.468, -0.365, 0.177], [-0.365, 12.57, 0.107], [0.177, 0.107, 11.841]], "sites_fractional": [["O", 0.8874, 0.2916, 0.8711], ["Ge", 0.5215, 0.0587, 0.9622], ["O", 0.5336, 0.5413, 0.4107], ["O", 0.0248, 0.9946, 0.1121], ["Ge", 0.7985, 0.236, 0.7766], ["O", 0.8934, 0.5479, 0.2155], ["In", 0.7278, 0.2136, 0.3156], ["O", 0.9139, 0.3877, 0.0703], ["Ge", 0.3757, 0.8183, 0.5455], ["O", 0.5945, 0.1355, 0.4463], ["O", 0.481, 0.9167, 0.5647], ["Ge", 0.5886, 0.3827, 0.1237], ["O", 0.492, 0.4637, 0.1869], ["Ge", 0.6748, 0.9322, 0.3141], ["O", 0.499, 0.1658, 0.8675], ["O", 0.6062, 0.0837, 0.0744], ["Ge", 0.9023, 0.9312, 0.7861], ["Ge", 0.4965, 0.0176, 0.4577], ["O", 0.8509, 0.1856, 0.4101], ["In", 0.7574, 0.5722, 0.945], ["O", 0.6371, 0.6327, 0.2165], ["O", 0.2855, 0.7953, 0.6608], ["O", 0.666, 0.6191, 0.8152], ["O", 0.7263, 0.1337, 0.8531], ["O", 0.6745, 0.4456, 0.0241], ["Ge", 0.9028, 0.2391, 0.5312], ["O", 0.3912, 0.0189, 0.0059], ["O", 0.05, 0.378, 0.2496], ["Ge", 0.294, 0.1206, 0.5735], ["O", 0.6748, 0.332, 0.489], ["O", 0.3898, 0.1012, 0.4635], ["Ge", 0.7526, 0.3988, 0.594], ["O", 0.2067, 0.5144, 0.3467], ["O", 0.3475, 0.4532, 0.9538], ["O", 0.7207, 0.3377, 0.7267], ["O", 0.2387, 0.089, 0.155], ["O", 0.0918, 0.5497, 0.0865], ["Ge", 0.9107, 0.2631, 0.0126], ["In", 0.2481, 0.5452, 0.0439], ["O", 0.3156, 0.6932, 0.0331], ["O", 0.3216, 0.8837, 0.4301], ["Ge", 0.0709, 0.1003, 0.4529], ["Ge", 0.0435, 0.0627, 0.9774], ["O", 0.0029, 0.6132, 0.4037], ["Ge", 0.252, 0.8446, 0.3109], ["Ge", 0.2802, 0.0973, 0.0131], ["O", 0.743, 0.5331, 0.6016], ["O", 0.0882, 0.7053, 0.7655], ["O", 0.8809, 0.7972, 0.8188], ["O", 0.5263, 0.7835, 0.0758], ["O", 0.2406, 0.306, 0.3734], ["Ge", 0.7426, 0.061, 0.0938], ["O", 0.7286, 0.8915, 0.4389], ["O", 0.1962, 0.7167, 0.3162], ["Ge", 0.981, 0.7138, 0.8686], ["Ge", 0.1861, 0.3936, 0.2791], ["O", 0.1753, 0.622, 0.5528], ["O", 0.4117, 0.6575, 0.2487], ["O", 0.0388, 0.2157, 0.5225], ["O", 0.7769, 0.9524, 0.7278], ["Ge", 0.6496, 0.6101, 0.6744], ["Ge", 0.1563, 0.7336, 0.6381], ["O", 0.8035, 0.9578, 0.034], ["Ge", 0.5162, 0.5736, 0.2699], ["Ge", 0.4823, 0.1415, 0.7254], ["O", 0.6633, 0.7276, 0.5896], ["O", 0.5824, 0.9601, 0.882], ["O", 0.3397, 0.4733, 0.5335], ["O", 0.4168, 0.6973, 0.4984], ["O", 0.6475, 0.3172, 0.2337], ["O", 0.3402, 0.8588, 0.1938], ["O", 0.2818, 0.2571, 0.5876], ["O", 0.9474, 0.0306, 0.8797], ["Ge", 0.9928, 0.4706, 0.1556], ["Ge", 0.3583, 0.3427, 0.0395], ["O", 0.1441, 0.925, 0.3009], ["O", 0.7563, 0.7198, 0.0374], ["O", 0.1777, 0.0535, 0.5309], ["O", 0.9358, 0.7787, 0.2422], ["O", 0.8837, 0.375, 0.5491], ["Ge", 0.3963, 0.7472, 0.1338], ["O", 0.853, 0.175, 0.658], ["Ge", 0.9083, 0.6568, 0.3081], ["Ge", 0.1203, 0.033, 0.2158], ["O", 0.5024, 0.2578, 0.6427], ["Ge", 0.3296, 0.3453, 0.4796], ["O", 0.175, 0.0452, 0.9305], ["Ge", 0.6474, 0.7433, 0.1267], ["O", 0.5195, 0.5535, 0.6501], ["O", 0.1031, 0.8162, 0.5346], ["O", 0.9755, 0.9918, 0.4567], ["O", 0.7339, 0.0529, 0.2498], ["Ge", 0.9898, 0.8888, 0.5535], ["O", 0.5384, 0.9546, 0.3347], ["O", 0.2929, 0.232, 0.9786], ["Ge", 0.6727, 0.0208, 0.7809], ["O", 0.4573, 0.3187, 0.4228], ["O", 0.2656, 0.3958, 0.1514], ["O", 0.4848, 0.2964, 0.0673], ["O", 0.9156, 0.5902, 0.8947], ["In", 0.8947, 0.8308, 0.0871], ["O", 0.8106, 0.1884, 0.0943], ["O", 0.0042, 0.95, 0.6837], ["Ge", 0.5508, 0.2585, 0.5032], ["O", 0.0301, 0.1963, 0.0148], ["O", 0.7037, 0.8466, 0.2077], ["Ge", 0.7656, 0.7655, 0.4912], ["O", 0.0199, 0.7879, 0.9848], ["O", 0.0826, 0.1316, 0.3084], ["O", 0.3547, 0.0802, 0.6987], ["Ge", 0.4499, 0.5671, 0.5267], ["O", 0.5915, 0.0692, 0.6751], ["O", 0.7889, 0.6689, 0.3909], ["Ge", 0.1418, 0.619, 0.4096], ["O", 0.8834, 0.7943, 0.562]]}, "run_times": ["r²SCAN and HSE06 on the channel's crystal in our DFT code (8 atoms): 85 s on 16 vCPUs (Intel Xeon).", "melt, quench and vibrations of the glass with PET-MAD, 6 runs (115 atoms): 875 to 4,370 s each on 4 vCPUs (AMD EPYC, Intel Xeon).", "r²SCAN relaxation of the glass in our DFT code, 6 runs (115 atoms): 143 to 921 s each on 16 vCPUs (AMD EPYC, Intel Xeon).", "levels of the glass in our DFT code, once with HSE06 and twice with dielectric-dependent PBE0, 6 runs (115 atoms): 534 to 955 s each on 16 vCPUs (AMD EPYC, Intel Xeon).", "melt and quench of the insulator on the channel with PET-MAD, 10 runs (233 atoms): 832 to 1,341 s each on 16 vCPUs (AMD EPYC, Intel Xeon).", "r²SCAN relaxation of the stack in our DFT code, 10 runs (233 atoms): 201 to 411 s each on 16 vCPUs (AMD EPYC, Intel Xeon)."]}